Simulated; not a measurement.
{"formula": "In2Sn2S5", "space_group": "C2/m", "property": "spin–orbit splittings at the band edges", "method": {"name": "r²SCAN with spin–orbit coupling", "program": "dft", "known_error": "In our tests on 11 semiconductors with no atom heavier than tellurium, r²SCAN's split-off energies were typically 5% under the measured ones (in Carrier and Wei, arXiv:cond-mat/0403409), while its gaps are usually too narrow, and its spin splittings have had only one test against measurement (Sakano et al., arXiv:1205.3005)."}, "notes": ["The bands, and so the gap, were made self-consistent with spin–orbit coupling, with no atom moved.", "The crystal has an inversion, which with time reversal keeps every level twofold, so no band's spins are split.", "Coordinates of k are in the reciprocal axes of the conventional cell."], "caution": "The crystal's structure or ground state is in some doubt; see the notes after the results.", "structure": {"cell": {"a": 13.94, "b": 3.985, "c": 10.263, "beta": 118.98}, "sites": [["In", "4i", 0.2236, 0, 0.6184], ["Sn", "4i", 0.4136, 0, 0.0979], ["S", "2a", 0, 0, 0], ["S", "4i", 0.2239, 0, 0.8496], ["S", "4i", 0.3749, 0, 0.5474]], "relaxed_in": "r²SCAN+rVV10", "starting_structure": "a calculated one from the Alexandria database"}, "values": {"r²SCAN_gap_without_the_coupling_eV": 0.5, "r²SCAN_gap_with_the_coupling_eV": 0.5, "valence_top_at": "zone-boundary point k = (0, 0, 0.5)", "conduction_bottom_at": "near k = (0.35, 0, 0.11)", "valence_spin_splitting_meV": 0, "valence_spin_splitting_coefficient_α_eV_Å": 0, "conduction_spin_splitting_meV": 0, "conduction_spin_splitting_coefficient_α_eV_Å": 0}, "ground_state": {"method": "r²SCAN+rVV10", "program": "dft", "energy_above_hull_meV_per_atom": 149, "magnetic_order": "none"}, "notes_on_the_results": {"notes": ["Without the coupling, neither edge is a threefold level that lies clear of the other bands, so no split-off energy is given.", "The remaining notes are on the crystal's structure and ground state.", "In r²SCAN+rVV10, a gap as narrow as this crystal's is often half the real one, or less."]}, "run_times": {"this_property": ["r²SCAN single point, 2 runs (9 atoms): 24 s (48 k-points) and 40 s (144 k-points) on 4 vCPUs (Intel Xeon).", "r²SCAN single point with band energies (9 atoms, 108 k-points, bands at 158 k-points): 13 s on 16 vCPUs (AMD EPYC).", "r²SCAN single point with band energies, 2 runs (9 atoms, 108 k-points): 12 s (bands at 25 k-points) and 13 s (bands at 10 k-points) on 4 vCPUs (AMD EPYC).", "r²SCAN+SOC single point with band energies (9 atoms, 81 k-points, with a search for the band edges over many further k-points): 14 s on 16 vCPUs (AMD EPYC).", "Together these used 13 vCPU-minutes."]}}